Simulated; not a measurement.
{"material": "amorphous Nb₀.₆Hf₀.₄O₂.₃ on InGaAs₂", "family": "amorphous insulators on silicon, germanium and other cubic channels", "design": {"channel": "InGaAs2", "host": "Nb", "guest": "Hf", "share": 0.4, "nitrogen": 0}, "what": "one periodic stack of amorphous Nb₀.₆Hf₀.₄O₂.₃ and InGaAs₂(001), with two interfaces", "formula": "Ga24Hf16In24Nb24As40O104", "method": "A stack is periodic, with two abrupt interfaces on InGaAs₂(001), and has no native oxide, interlayer, hydrogen or fixed charge. Both of the channel's faces end in Ga and In. The insulator has just enough extra anions to take the electrons of the faces' cut bonds. The channel is an unstrained, ordered cell of eight atoms, and not a random alloy. The insulator was melted and quenched between the faces by the learned potential PET-MAD, with every mass set to 25 u, under restraints that keep the channel whole, its back bonds free of anions, the anions apart and the film unpolarised. Then r²SCAN relaxed it for up to about eight steps at one k-point, with the channel's inner planes held, and lined up the two sides by the potentials at their atoms. The insulator's edges are medians over 6 cells of the glass alone, which PET-MAD quenched and r²SCAN relaxed. They are from PBE0 with 1/ε∞ of exact exchange, in one snapshot of PET-MAD's zero-point and 300 K vibrations. The channel's edges are HSE06's at r²SCAN's lattice, with the valence edge raised as spin–orbit coupling raises r²SCAN's. The code is our DFT code, but for the channel's lattice and spin–orbit shift and the glass's ε∞, which are VASP's.", "check_against_measurements": {"summary": "This method failed its check, against internal photoemission from one group on 12 channels and photoemission from seven groups on silicon. Between channels, a change in the insulator's conduction edge over the channel's valence edge was 0.68 eV off (root mean square), where 0.5 was allowed and predicting no change gives 0.70. A change of insulator was 0.69 eV off for electrons, against 0.64, and 0.87 for holes, against 0.92. Without silica, both were about twice as far off as predicting no change. Against internal photoemission, the conduction edges of insulators other than silica lay 0.5 eV too low on silicon, on average, and 0.5 eV too high on germanium. Barriers for holes were 0.7 eV too high on average, and Al₂O₃'s and HfO₂'s on silicon 0.9 to 2.3 eV too high. Nine of the alloy channels weren't compared, SiGe among them. The channel's gap, which the barrier for electrons subtracts, is unchecked, as are the density, the permittivity and the bonds.", "properties": {}}, "caveats": ["The potential feels no long-range field, and it sets where the ions near the interface end up, and so the interface's dipole. Melting eight pairs again in r²SCAN moved their mean barriers by up to 0.7 eV, and the standard errors leave that out.", "A stack has a gap if r²SCAN gives it over 0.3 eV at its one k-point. The others are averaged in, and the mean is unsound if they are the majority.", "By our own rule, a cell is partly crystallised if its cations' strongest Bragg peak is over half a perfect crystal's. Glassy ones have 0.15 to 0.4 of it, and some lie between.", "The hybrid's gaps of these glasses can miss those of real films by about 2 eV either way. Silica's is 9.9 eV against a measured 8.9 (Afanas'ev and Stesmans, 2000)."], "this_stack": {"electron_barrier_ev": 1.568, "hole_barrier_ev": 3.121, "r2scan_gap_at_one_k_point_ev": 1.214}, "mean_of_all_stacks": {"electron_barrier_ev": 1.423, "hole_barrier_ev": 3.266, "percent_with_a_gap": 100.0}, "partly_crystallised": false, "strongest_bragg_peak_of_the_cations": 0.255, "mean_atom_of_the_channel_faces": {"bonds_to_insulator_anions": 2.25, "bonds_to_insulator_cations": 0.0, "bonds_along_the_face": 0.0, "share_with_under_four_bonds": 0.125}, "largest_force_left_ev_angstrom": 0.071, "quench_ps": 13.8, "structure_from_learned_potential": {"lattice_angstrom": [[11.782, 0.0, 0.0], [0.0, 11.782, 0.0], [0.0, 0.0, 34.512]], "sites_fractional": [["Ga", 0.0001, 0.9965, 0.4303], ["In", 0.2818, 0.3034, 0.4343], ["Ga", 0.9842, 0.4741, 0.4308], ["In", 0.2864, 0.7741, 0.4154], ["Ga", 0.4721, 0.9722, 0.4142], ["In", 0.7405, 0.2697, 0.4246], ["Ga", 0.5339, 0.4436, 0.4399], ["In", 0.7277, 0.6986, 0.4297], ["As", 0.1177, 0.3736, 0.3873], ["As", 0.3778, 0.1382, 0.3875], ["As", 0.106, 0.8694, 0.3867], ["As", 0.4011, 0.6129, 0.3862], ["As", 0.6067, 0.3693, 0.3773], ["As", 0.889, 0.1309, 0.3879], ["As", 0.6262, 0.863, 0.3864], ["As", 0.8931, 0.6218, 0.3857], ["Ga", 0.003, 0.2489, 0.3427], ["In", 0.2455, 0.0025, 0.3434], ["Ga", 0.9968, 0.7467, 0.3411], ["In", 0.2514, 0.5057, 0.3434], ["Ga", 0.4942, 0.2433, 0.3392], ["In", 0.7556, 0.0029, 0.3438], ["Ga", 0.4976, 0.745, 0.3416], ["In", 0.7529, 0.502, 0.342], ["As", 0.1151, 0.125, 0.2987], ["As", 0.385, 0.375, 0.2987], ["As", 0.1151, 0.625, 0.2987], ["As", 0.385, 0.875, 0.2987], ["As", 0.6151, 0.125, 0.2987], ["As", 0.885, 0.375, 0.2987], ["As", 0.6151, 0.625, 0.2987], ["As", 0.885, 0.875, 0.2987], ["Ga", 0.0, 0.0, 0.256], ["In", 0.25, 0.25, 0.256], ["Ga", 0.0, 0.5, 0.256], ["In", 0.25, 0.75, 0.256], ["Ga", 0.5, 0.0, 0.256], ["In", 0.75, 0.25, 0.256], ["Ga", 0.5, 0.5, 0.256], ["In", 0.75, 0.75, 0.256], ["As", 0.1151, 0.375, 0.2134], ["As", 0.385, 0.125, 0.2134], ["As", 0.1151, 0.875, 0.2134], ["As", 0.385, 0.625, 0.2134], ["As", 0.6151, 0.375, 0.2134], ["As", 0.885, 0.125, 0.2134], ["As", 0.6151, 0.875, 0.2134], ["As", 0.885, 0.625, 0.2134], ["Ga", 0.0, 0.25, 0.1707], ["In", 0.25, 0.0, 0.1707], ["Ga", 0.0, 0.75, 0.1707], ["In", 0.25, 0.5, 0.1707], ["Ga", 0.5, 0.25, 0.1707], ["In", 0.75, 0.0, 0.1707], ["Ga", 0.5, 0.75, 0.1707], ["In", 0.75, 0.5, 0.1707], ["As", 0.1151, 0.125, 0.128], ["As", 0.385, 0.375, 0.128], ["As", 0.1151, 0.625, 0.128], ["As", 0.385, 0.875, 0.128], ["As", 0.6151, 0.125, 0.128], ["As", 0.885, 0.375, 0.128], ["As", 0.6151, 0.625, 0.128], ["As", 0.885, 0.875, 0.128], ["Ga", 0.0084, 0.9984, 0.0844], ["In", 0.2459, 0.2541, 0.0831], ["Ga", 0.9929, 0.5052, 0.0875], ["In", 0.2394, 0.7639, 0.0855], ["Ga", 0.5053, 0.9948, 0.0842], ["In", 0.7539, 0.2455, 0.0854], ["Ga", 0.4929, 0.5024, 0.0867], ["In", 0.7463, 0.753, 0.0856], ["As", 0.1061, 0.3921, 0.0451], ["As", 0.3833, 0.119, 0.0399], ["As", 0.1313, 0.895, 0.0361], ["As", 0.3715, 0.6292, 0.0472], ["As", 0.6172, 0.3819, 0.0456], ["As", 0.8856, 0.114, 0.0435], ["As", 0.5973, 0.8529, 0.0423], ["As", 0.8865, 0.6308, 0.0421], ["Ga", 0.9863, 0.2639, 0.0083], ["In", 0.3198, 0.9782, 0.9825], ["Ga", 0.9975, 0.7705, 0.002], ["In", 0.2107, 0.5488, 0.001], ["Ga", 0.5346, 0.2277, 0.0086], ["In", 0.7641, 0.9544, 0.0093], ["Ga", 0.4599, 0.7012, 0.988], ["In", 0.7256, 0.529, 0.0031], ["O", 0.879, 0.8463, 0.9777], ["O", 0.9576, 0.562, 0.5741], ["O", 0.6373, 0.4002, 0.6777], ["O", 0.2287, 0.6152, 0.7078], ["O", 0.7719, 0.7554, 0.7392], ["O", 0.9002, 0.968, 0.4727], ["Hf", 0.5045, 0.0935, 0.8328], ["Hf", 0.8377, 0.7498, 0.683], ["Nb", 0.1616, 0.5277, 0.8597], ["O", 0.6018, 0.6358, 0.9757], ["O", 0.4886, 0.1971, 0.7823], ["O", 0.7642, 0.7055, 0.9189], ["O", 0.9548, 0.1487, 0.6114], ["Nb", 0.1047, 0.1559, 0.5016], ["O", 0.6387, 0.8812, 0.7764], ["O", 0.2293, 0.6003, 0.9079], ["O", 0.8422, 0.4158, 0.527], ["Hf", 0.8325, 0.8585, 0.916], ["O", 0.7324, 0.478, 0.9431], ["Hf", 0.5185, 0.3009, 0.9001], ["O", 0.9186, 0.5166, 0.7357], ["O", 0.9911, 0.7397, 0.7037], ["Hf", 0.4891, 0.8247, 0.808], ["O", 0.8821, 0.3848, 0.625], ["O", 0.0058, 0.8451, 0.9177], ["Nb", 0.2064, 0.0293, 0.8839], ["O", 0.9113, 0.1643, 0.8404], ["O", 0.8212, 0.0227, 0.8856], ["O", 0.2737, 0.2563, 0.7765], ["O", 0.6442, 0.3618, 0.4697], ["O", 0.8432, 0.8357, 0.8551], ["O", 0.9112, 0.3166, 0.8949], ["O", 0.3562, 0.3074, 0.9223], ["O", 0.867, 0.6435, 0.8027], ["O", 0.4466, 0.9906, 0.7874], ["O", 0.3479, 0.0312, 0.8636], ["Hf", 0.8415, 0.2542, 0.5848], ["O", 0.8704, 0.7204, 0.6267], ["Hf", 0.0196, 0.4516, 0.5336], ["O", 0.5907, 0.1729, 0.7108], ["O", 0.2638, 0.4982, 0.6362], ["O", 0.6783, 0.3153, 0.5727], ["Nb", 0.209, 0.1917, 0.6844], ["O", 0.8102, 0.6285, 0.4795], ["Nb", 0.4663, 0.0986, 0.7398], ["O", 0.735, 0.2011, 0.6343], ["O", 0.1192, 0.4366, 0.7075], ["O", 0.3917, 0.4175, 0.4546], ["O", 0.0687, 0.6703, 0.8724], ["O", 0.8435, 0.4108, 0.443], ["Nb", 0.6136, 0.5523, 0.7013], ["O", 0.7336, 0.8859, 0.6813], ["O", 0.6381, 0.5296, 0.7516], ["O", 0.091, 0.9684, 0.8516], ["O", 0.1807, 0.0919, 0.6412], ["O", 0.3042, 0.4725, 0.761], ["Nb", 0.3001, 0.481, 0.6873], ["O", 0.1019, 0.2192, 0.7213], ["O", 0.8471, 0.287, 0.7016], ["Hf", 0.4291, 0.8587, 0.8968], ["Hf", 0.1444, 0.3548, 0.7624], ["O", 0.5492, 0.2433, 0.9545], ["Hf", 0.7829, 0.7943, 0.7971], ["O", 0.2324, 0.079, 0.937], ["O", 0.2089, 0.262, 0.4895], ["O", 0.3838, 0.7814, 0.85], ["Hf", 0.1856, 0.2664, 0.9309], ["O", 0.2395, 0.865, 0.9056], ["O", 0.1248, 0.0887, 0.551], ["Nb", 0.9196, 0.4993, 0.7917], ["Nb", 0.6369, 0.6126, 0.917], ["O", 0.0897, 0.5277, 0.7738], ["Nb", 0.2636, 0.6387, 0.7699], ["Hf", 0.928, 0.9828, 0.8384], ["Nb", 0.615, 0.4554, 0.5721], ["O", 0.5629, 0.7143, 0.7042], ["O", 0.6287, 0.5232, 0.5254], ["O", 0.2287, 0.4188, 0.9602], ["Hf", 0.3601, 0.356, 0.8118], ["O", 0.1405, 0.181, 0.8775], ["O", 0.5862, 0.1324, 0.8903], ["Nb", 0.3433, 0.4808, 0.9228], ["O", 0.184, 0.381, 0.8242], ["Hf", 0.9776, 0.3728, 0.6751], ["Nb", 0.806, 0.3332, 0.9335], ["Nb", 0.7031, 0.2567, 0.6815], ["Nb", 0.1269, 0.7453, 0.9144], ["O", 0.7124, 0.5423, 0.6037], ["Nb", 0.752, 0.4839, 0.4866], ["O", 0.7507, 0.6025, 0.6779], ["O", 0.0997, 0.288, 0.6477], ["O", 0.0132, 0.2922, 0.5599], ["O", 0.9794, 0.5431, 0.6631], ["O", 0.4345, 0.2478, 0.8515], ["O", 0.3727, 0.5854, 0.9631], ["O", 0.8102, 0.1196, 0.5468], ["O", 0.6245, 0.5684, 0.448], ["O", 0.1236, 0.3914, 0.8947], ["O", 0.7622, 0.1779, 0.933], ["O", 0.51, 0.4693, 0.9164], ["O", 0.9536, 0.2023, 0.4867], ["O", 0.6661, 0.5494, 0.867], ["O", 0.8802, 0.9301, 0.7885], ["Hf", 0.0308, 0.3043, 0.8492], ["O", 0.5294, 0.7242, 0.9086], ["O", 0.7098, 0.1349, 0.4657], ["O", 0.3775, 0.8937, 0.444], ["O", 0.5114, 0.4507, 0.8127], ["O", 0.458, 0.4487, 0.5825], ["O", 1.0, 0.4807, 0.8433], ["O", 0.867, 0.3409, 0.9833], ["O", 0.6212, 0.6959, 0.8111], ["O", 0.0739, 0.2236, 0.9682], ["O", 0.7742, 0.4352, 0.8053], ["O", 0.3867, 0.8214, 0.9636], ["O", 0.9946, 0.3272, 0.7909], ["Nb", 0.0582, 0.6059, 0.7213], ["O", 0.7055, 0.945, 0.9458], ["O", 0.2419, 0.2671, 0.5883], ["Nb", 0.1061, 0.1757, 0.5996], ["O", 0.2409, 0.6168, 0.8231], ["O", 0.6295, 0.0994, 0.9983], ["Nb", 0.8725, 0.5654, 0.6178], ["O", 0.4512, 0.5216, 0.6898], ["O", 0.6785, 0.129, 0.8265], ["O", 0.3292, 0.1085, 0.7127], ["O", 0.691, 0.3189, 0.8837], ["O", 0.102, 0.6865, 0.9683], ["O", 0.3088, 0.3171, 0.6861], ["Nb", 0.631, 0.8479, 0.7204], ["Hf", 0.2894, 0.4231, 0.5852], ["O", 0.4693, 0.0051, 0.9385], ["O", 0.1344, 0.721, 0.7575], ["O", 0.5179, 0.9599, 0.7159], ["O", 0.5416, 0.9284, 0.8559], ["Nb", 0.7636, 0.1717, 0.8681], ["O", 0.1783, 0.4855, 0.5514], ["O", 0.3299, 0.4628, 0.8659], ["Nb", 0.6096, 0.0745, 0.9437], ["Nb", 0.6421, 0.5313, 0.8128], ["Nb", 0.8322, 0.0981, 0.4943], ["O", 0.0427, 0.4876, 0.4791], ["O", 0.119, 0.0517, 0.4626], ["O", 0.3907, 0.7322, 0.7704]]}, "structure_after_r2scan": {"lattice_angstrom": [[11.782, 0.0, 0.0], [0.0, 11.782, 0.0], [0.0, 0.0, 34.512]], "sites_fractional": [["Ga", 0.0038, 0.998, 0.4315], ["In", 0.2816, 0.3013, 0.4326], ["Ga", 0.9843, 0.4784, 0.4272], ["In", 0.2864, 0.7723, 0.4164], ["Ga", 0.4739, 0.9729, 0.4142], ["In", 0.7474, 0.2636, 0.4233], ["Ga", 0.5392, 0.4382, 0.4385], ["In", 0.7287, 0.6979, 0.43], ["As", 0.1193, 0.3727, 0.3858], ["As", 0.3799, 0.1375, 0.3868], ["As", 0.1078, 0.8691, 0.3873], ["As", 0.4034, 0.6141, 0.3866], ["As", 0.6118, 0.3649, 0.3766], ["As", 0.8947, 0.1292, 0.3869], ["As", 0.6265, 0.8617, 0.3865], ["As", 0.8921, 0.6258, 0.3847], ["Ga", 0.0039, 0.2494, 0.3419], ["In", 0.2459, 0.002, 0.3439], ["Ga", 0.9985, 0.749, 0.3408], ["In", 0.2537, 0.5071, 0.3435], ["Ga", 0.4946, 0.2436, 0.3388], ["In", 0.756, 0.0033, 0.3442], ["Ga", 0.4974, 0.7457, 0.3417], ["In", 0.753, 0.5021, 0.342], ["As", 0.1151, 0.125, 0.2987], ["As", 0.385, 0.375, 0.2987], ["As", 0.1151, 0.625, 0.2987], ["As", 0.385, 0.875, 0.2987], ["As", 0.6151, 0.125, 0.2987], ["As", 0.885, 0.375, 0.2987], ["As", 0.6151, 0.625, 0.2987], ["As", 0.885, 0.875, 0.2987], ["Ga", 0.0, 0.0, 0.256], ["In", 0.25, 0.25, 0.256], ["Ga", 0.0, 0.5, 0.256], ["In", 0.25, 0.75, 0.256], ["Ga", 0.5, 0.0, 0.256], ["In", 0.75, 0.25, 0.256], ["Ga", 0.5, 0.5, 0.256], ["In", 0.75, 0.75, 0.256], ["As", 0.1151, 0.375, 0.2134], ["As", 0.385, 0.125, 0.2134], ["As", 0.1151, 0.875, 0.2134], ["As", 0.385, 0.625, 0.2134], ["As", 0.6151, 0.375, 0.2134], ["As", 0.885, 0.125, 0.2134], ["As", 0.6151, 0.875, 0.2134], ["As", 0.885, 0.625, 0.2134], ["Ga", 0.0, 0.25, 0.1707], ["In", 0.25, 0.0, 0.1707], ["Ga", 0.0, 0.75, 0.1707], ["In", 0.25, 0.5, 0.1707], ["Ga", 0.5, 0.25, 0.1707], ["In", 0.75, 0.0, 0.1707], ["Ga", 0.5, 0.75, 0.1707], ["In", 0.75, 0.5, 0.1707], ["As", 0.1151, 0.125, 0.128], ["As", 0.385, 0.375, 0.128], ["As", 0.1151, 0.625, 0.128], ["As", 0.385, 0.875, 0.128], ["As", 0.6151, 0.125, 0.128], ["As", 0.885, 0.375, 0.128], ["As", 0.6151, 0.625, 0.128], ["As", 0.885, 0.875, 0.128], ["Ga", 0.0075, 0.9995, 0.0839], ["In", 0.2469, 0.2524, 0.083], ["Ga", 0.9945, 0.5047, 0.0868], ["In", 0.2402, 0.7636, 0.085], ["Ga", 0.5051, 0.9938, 0.0835], ["In", 0.7539, 0.2458, 0.0851], ["Ga", 0.4946, 0.5014, 0.0864], ["In", 0.7469, 0.7519, 0.0852], ["As", 0.1089, 0.3909, 0.0439], ["As", 0.3816, 0.1166, 0.0384], ["As", 0.1328, 0.8967, 0.0352], ["As", 0.3752, 0.6297, 0.0463], ["As", 0.6172, 0.3815, 0.044], ["As", 0.8862, 0.1158, 0.0419], ["As", 0.598, 0.8517, 0.041], ["As", 0.8883, 0.6315, 0.0407], ["Ga", 0.9886, 0.2644, 0.0065], ["In", 0.321, 0.9776, 0.9794], ["Ga", 0.9982, 0.7733, 0.001], ["In", 0.215, 0.5472, 0.9999], ["Ga", 0.5328, 0.2266, 0.0078], ["In", 0.7643, 0.9559, 0.0078], ["Ga", 0.4645, 0.7014, 0.9868], ["In", 0.7292, 0.5267, 0.0019], ["O", 0.8823, 0.8498, 0.9751], ["O", 0.9674, 0.5693, 0.5687], ["O", 0.6445, 0.3987, 0.6734], ["O", 0.2327, 0.619, 0.7063], ["O", 0.7792, 0.7569, 0.7363], ["O", 0.8959, 0.9602, 0.47], ["Hf", 0.5133, 0.0953, 0.8303], ["Hf", 0.8422, 0.75, 0.6795], ["Nb", 0.1568, 0.5327, 0.8591], ["O", 0.6051, 0.6335, 0.973], ["O", 0.5184, 0.1865, 0.7784], ["O", 0.7664, 0.7089, 0.9164], ["O", 0.9658, 0.1621, 0.6057], ["Nb", 0.098, 0.1691, 0.5041], ["O", 0.6457, 0.8817, 0.7741], ["O", 0.2302, 0.6046, 0.9067], ["O", 0.8496, 0.4071, 0.5275], ["Hf", 0.8362, 0.8626, 0.9145], ["O", 0.7337, 0.4769, 0.9413], ["Hf", 0.5235, 0.3011, 0.8986], ["O", 0.9266, 0.5072, 0.7308], ["O", 0.9944, 0.7394, 0.7011], ["Hf", 0.4936, 0.8268, 0.8071], ["O", 0.899, 0.3905, 0.6198], ["O", 0.0099, 0.8507, 0.9148], ["Nb", 0.2115, 0.0328, 0.8809], ["O", 0.9176, 0.1633, 0.8371], ["O", 0.8332, 0.0261, 0.8855], ["O", 0.2925, 0.2685, 0.7769], ["O", 0.6511, 0.3577, 0.4685], ["O", 0.8431, 0.8394, 0.8526], ["O", 0.9123, 0.3097, 0.8915], ["O", 0.3573, 0.311, 0.9167], ["O", 0.856, 0.6331, 0.7981], ["O", 0.4537, 0.9891, 0.7857], ["O", 0.3506, 0.0418, 0.8593], ["Hf", 0.8475, 0.2623, 0.5773], ["O", 0.8814, 0.7241, 0.6235], ["Hf", 0.0293, 0.4548, 0.5294], ["O", 0.6026, 0.1636, 0.7046], ["O", 0.2675, 0.5051, 0.635], ["O", 0.6801, 0.3197, 0.5706], ["Nb", 0.2188, 0.1913, 0.6843], ["O", 0.8134, 0.6222, 0.4787], ["Nb", 0.4821, 0.0948, 0.7368], ["O", 0.7456, 0.2066, 0.6289], ["O", 0.1291, 0.4378, 0.7054], ["O", 0.3969, 0.41, 0.4527], ["O", 0.0637, 0.6696, 0.8731], ["O", 0.848, 0.4082, 0.4409], ["Nb", 0.6226, 0.5489, 0.6985], ["O", 0.7353, 0.8833, 0.6779], ["O", 0.651, 0.5291, 0.7485], ["O", 0.097, 0.9718, 0.8483], ["O", 0.1891, 0.0893, 0.641], ["O", 0.3074, 0.4818, 0.7606], ["Nb", 0.3054, 0.4838, 0.6859], ["O", 0.1205, 0.2161, 0.7236], ["O", 0.8554, 0.2868, 0.6963], ["Hf", 0.4326, 0.8561, 0.8959], ["Hf", 0.1573, 0.3587, 0.7612], ["O", 0.5446, 0.2418, 0.9532], ["Hf", 0.788, 0.7939, 0.7947], ["O", 0.236, 0.0845, 0.9339], ["O", 0.2021, 0.2695, 0.4873], ["O", 0.3859, 0.7834, 0.8482], ["Hf", 0.1875, 0.2683, 0.9284], ["O", 0.2431, 0.87, 0.9039], ["O", 0.1394, 0.0919, 0.5509], ["Nb", 0.9208, 0.4906, 0.7875], ["Nb", 0.6422, 0.6126, 0.9153], ["O", 0.0914, 0.5339, 0.7706], ["Nb", 0.2635, 0.6468, 0.769], ["Hf", 0.9333, 0.9833, 0.8357], ["Nb", 0.62, 0.4601, 0.5717], ["O", 0.5698, 0.7097, 0.7018], ["O", 0.634, 0.5188, 0.5238], ["O", 0.2334, 0.4193, 0.9579], ["Hf", 0.3659, 0.3751, 0.813], ["O", 0.1438, 0.1858, 0.8746], ["O", 0.5908, 0.1333, 0.889], ["Nb", 0.3466, 0.4843, 0.9209], ["O", 0.1853, 0.3874, 0.8225], ["Hf", 0.984, 0.3783, 0.672], ["Nb", 0.8111, 0.3343, 0.9321], ["Nb", 0.7118, 0.2545, 0.6766], ["Nb", 0.1294, 0.7489, 0.9139], ["O", 0.7262, 0.547, 0.6003], ["Nb", 0.7586, 0.4769, 0.4854], ["O", 0.7593, 0.6014, 0.675], ["O", 0.1069, 0.2848, 0.6488], ["O", 0.027, 0.2865, 0.5478], ["O", 0.9926, 0.5478, 0.6593], ["O", 0.4509, 0.2574, 0.8464], ["O", 0.3787, 0.5845, 0.9614], ["O", 0.8111, 0.1225, 0.545], ["O", 0.6316, 0.562, 0.4468], ["O", 0.1218, 0.3961, 0.8928], ["O", 0.7635, 0.1813, 0.9332], ["O", 0.5125, 0.4703, 0.9123], ["O", 0.9415, 0.194, 0.4824], ["O", 0.6778, 0.549, 0.8648], ["O", 0.8904, 0.9262, 0.7858], ["Hf", 0.0338, 0.3049, 0.8467], ["O", 0.532, 0.7201, 0.9051], ["O", 0.7062, 0.1262, 0.4626], ["O", 0.3762, 0.8962, 0.4428], ["O", 0.5195, 0.464, 0.81], ["O", 0.462, 0.4551, 0.5815], ["O", 0.9978, 0.4819, 0.8397], ["O", 0.8724, 0.3481, 0.9814], ["O", 0.6268, 0.698, 0.8087], ["O", 0.072, 0.2288, 0.9646], ["O", 0.7792, 0.4246, 0.802], ["O", 0.3914, 0.819, 0.9606], ["O", 0.0024, 0.328, 0.7875], ["Nb", 0.0642, 0.6076, 0.7186], ["O", 0.706, 0.9474, 0.9434], ["O", 0.2463, 0.2748, 0.589], ["Nb", 0.1199, 0.172, 0.5994], ["O", 0.233, 0.6234, 0.8218], ["O", 0.6268, 0.0978, 0.997], ["Nb", 0.886, 0.5698, 0.6132], ["O", 0.4572, 0.5201, 0.6886], ["O", 0.6902, 0.1242, 0.8265], ["O", 0.3426, 0.1144, 0.7112], ["O", 0.6964, 0.3187, 0.8825], ["O", 0.1037, 0.6919, 0.9667], ["O", 0.3142, 0.3212, 0.6839], ["Nb", 0.637, 0.8436, 0.7182], ["Hf", 0.2949, 0.4299, 0.5841], ["O", 0.4677, 0.005, 0.9357], ["O", 0.136, 0.7279, 0.7548], ["O", 0.5216, 0.9523, 0.7136], ["O", 0.5443, 0.929, 0.8548], ["Nb", 0.7733, 0.1727, 0.8677], ["O", 0.1868, 0.4872, 0.5483], ["O", 0.3292, 0.473, 0.8637], ["Nb", 0.6077, 0.075, 0.9426], ["Nb", 0.656, 0.5348, 0.811], ["Nb", 0.8268, 0.0891, 0.4922], ["O", 0.043, 0.495, 0.4757], ["O", 0.1103, 0.0595, 0.4656], ["O", 0.3916, 0.7373, 0.7693]]}, "definitions": "The barrier for holes is the channel's valence edge less the insulator's, and that for electrons is the insulator's conduction edge less the channel's. By our own rule, the glass's valence edge passes over one filled level for every 20 anions, which in oxides usually puts it 0.2 to 0.7 eV under the highest, and with nitrogen can put it further. Its conduction edge passes over up to as many empty levels that are spread over fewer than ten atoms.", "run_times": ["r²SCAN and HSE06 on the channel's crystal in our DFT code (8 atoms): 279 s on 16 vCPUs (AMD EPYC).", "melt, quench and vibrations of the glass with PET-MAD, 6 runs (99 atoms): 2,102 to 2,988 s each on 4 vCPUs (AMD EPYC).", "r²SCAN relaxation of the glass in our DFT code, 6 runs (99 atoms): 211 to 707 s each on 16 vCPUs (AMD EPYC, Intel Xeon).", "levels of the glass in our DFT code, once with HSE06 and twice with dielectric-dependent PBE0, 6 runs (99 atoms): 361 to 695 s each on 16 vCPUs (AMD EPYC, Intel Xeon).", "melt and quench of the insulator on the channel with PET-MAD, 10 runs (232 atoms): 869 to 1,632 s each on 16 vCPUs (AMD EPYC).", "r²SCAN relaxation of the stack in our DFT code, 10 runs (232 atoms): 339 to 952 s each on 16 vCPUs (AMD EPYC, Intel Xeon)."]}